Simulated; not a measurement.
{"formula": "FeO(OH)", "space_group": "Pnma", "property": "dielectric response", "method": {"name": "r²SCAN+U (U = 2.5 eV on Fe) finite displacements for the vibrations and the Born charges, by forces and Berry phases, and HSE06 perturbation theory for the electronic permittivity, at 0 K, in its magnetic order", "program": "dft", "known_error": "In our tests of this method on magnetic insulators in which HSE06 gave a value, most of them with a U, the electronic permittivity was typically 5% from the measured one (12 crystals, whose mean errors reached 10%), and the static one typically 7% (15, many measured at room temperature, whose mean errors reached 21%), but no tested crystal was molecular or hydrogen-bonded."}, "notes": ["Perturbation theory here doesn't take r²SCAN with spin, so the electronic permittivity is HSE06's, on the same structure.", "Harmonic stretches of bonds to H lie several per cent above the real ones.", "Any group that turns in the real crystal, and would add to the static permittivity, is held here in one orientation.", "The indices and the reflectance, at normal incidence, hold well below the gap and above the vibrations, and the polarisability is by Clausius and Mossotti's relation. A single permittivity is a mean over directions, and the single index and the reflectance follow from the mean electronic permittivity. The principal indices are listed lowest first, and the birefringence is their spread.", "Tensors have x along a and y in the plane of a and b, and a Born tensor is that of the atom at its site's listed position, with a row for each direction of the field. An element's sites are numbered in the structure's order.", "The listed frequencies are harmonic, at Γ and transverse, with each degenerate set given once. Stability away from Γ wasn't calculated.", "The remaining notes are on the crystal's structure and ground state.", "In our tests on oxides, the gap in r²SCAN with a U missed measured ones by 0.5 eV on average, and was about as often too wide as too narrow.", "r²SCAN+U can choose the wrong magnetic order, or give one to a crystal that really has none."], "values": {"static_permittivity": 13.0, "electronic_permittivity": 4.58, "ionic_permittivity": 8.39, "refractive_index": 2.14, "principal_refractive_indices": [2.105, 2.141, 2.171], "birefringence": 0.066, "reflectance_below_the_gap": 0.132, "electronic_polarisability_Å3_per_formula_unit": 4.53, "static_permittivity_tensor": [[12.1, 0, 0], [0, 16.5, 0], [0, 0, 10.3]], "electronic_permittivity_tensor": [[4.43, 0, 0], [0, 4.71, 0], [0, 0, 4.58]], "born_charges_e": [{"site": "Fe", "mean": 3.59, "tensor": [[3.53, 0, -0.08], [0, 4.09, 0], [-0.38, 0, 3.15]]}, {"site": "O1", "mean": -2.33, "tensor": [[-1.92, 0, 0.54], [0, -2.58, 0], [0.74, 0, -2.48]]}, {"site": "O2", "mean": -1.89, "tensor": [[-2.11, 0, -0.14], [0, -1.79, 0], [-0.16, 0, -1.77]]}, {"site": "H", "mean": 0.63, "tensor": [[0.5, 0, 0.43], [0, 0.28, 0], [0.45, 0, 1.11]]}], "infrared_active_frequencies_cm-1": [196, 243, 262, 286, 337, 391, 393, 394, 450, 470, 553, 654, 832, 921, 966, 3342, 3349], "permittivity_that_each_adds": [0.12, 0.14, 2.33, 0.61, 2.05, 0.11, 0.3, 1.5, 0.07, 0.43, 0.37, 0.07, 0.11, 0.12, 0.0, 0.01, 0.07], "other_optical_frequencies_cm-1": [94, 114, 133, 167, 204, 250, 255, 263, 301, 303, 306, 358, 389, 397, 413, 421, 423, 487, 526, 550, 677, 831, 911, 912, 1038, 1039, 3330, 3337], "highest_polar_longitudinal_frequency_cm-1": 3421}, "measured": ["The measured highest infrared-active phonon that isn't an LO mode is 3130 cm⁻¹, an O–H stretch, at 295 K, by infrared spectroscopy (Weckler and Lutz, European Journal of Solid State and Inorganic Chemistry, 1998).", "A measured frequency includes anharmonicity, which a harmonic one leaves out, and a mode that the measurement doesn't see can lie higher.", "Measured: highest zone-centre phonon 3082 cm⁻¹ (alpha, orthorhombic goethite, single crystal, 300 K, Raman).", "Measured: refractive index 2.4 (goethite, at 589 nm).", "Measured: size of the birefringence 0.14 (goethite, at 589 nm, gamma minus alpha).", "Measured: static permittivity 11.7 (goethite).", "Measured: static permittivity 12 (goethite, mineral, radio to microwave frequency)."], "structure": {"cell": {"a": 9.986, "b": 3.027, "c": 4.615}, "sites": [["Fe", "4c", 0.1464, 0.25, 0.0522], ["O", "4c", 0.3013, 0.25, 0.8001], ["O", "4c", 0.4458, 0.25, 0.3038], ["H", "4c", 0.414, 0.25, 0.1021]], "relaxed_in": "r²SCAN+U (U = 2.5 eV on Fe)", "starting_structure": "a measured one from the Crystallography Open Database"}, "ground_state": {"method": "r²SCAN+U", "program": "dft", "energy_above_hull_meV_per_atom": 0, "magnetic_order": "antiferromagnetic"}, "notes_on_the_results": {"notes": ["Of the 8.39 that the ions add to the mean permittivity, 2.33 comes from the vibration at 262 cm⁻¹ (kinetic energy 75% O and 22% Fe), 2.05 from that at 337 cm⁻¹ (65% O and 35% Fe) and 1.50 from that at 394 cm⁻¹ (85% O and 15% Fe). The lowest vibration that adds 0.1 or more is at 196 cm⁻¹ (57% Fe and 41% O), and adds 0.12. The polar vibrations' mean frequency, weighted by what each adds and taken over inverse squares, is 322 cm⁻¹.", "The lowest optical vibration's kinetic energy is 70% Fe and 29% O, and the highest one's 94% H.", "The structure's symmetry forbids piezoelectricity.", "For comparison, the crystal was relaxed again and calculated wholly in PBEsol, with a U of 3.5 eV on Fe. Its volume there is 1.6% smaller. Its gap on the k-mesh is then 1.57 eV. That gives a mean electronic permittivity of 6.12 and a static one of 16.1, with the lowest vibration at 98 cm⁻¹. That relaxation, and any run in PBEsol with phonons or Berry phases, count in this record's times, but not in its values."]}, "run_times": {"this_property": ["r²SCAN+U finite-difference Γ-point phonons with their ground state (16 atoms, 112 k-points, spin-polarised): 3.1 min on 16 vCPUs (AMD EPYC).", "r²SCAN+U single point with Berry-phase polarisation (16 atoms, 210 k-points, spin-polarised): 27 s on 4 vCPUs (AMD EPYC).", "r²SCAN+U single point with Berry-phase polarisation, 16 runs (16 atoms, 210 k-points, spin-polarised): 13 to 22 s each on 16 vCPUs (AMD EPYC), summing to 4.3 min.", "HSE06 single point (16 atoms, 30 k-points, spin-polarised): 20 s on 16 vCPUs (AMD EPYC).", "HSE06 DFPT permittivity and Born charges with their ground state (16 atoms, 30 k-points, further k-points of its own for the field's response, spin-polarised): 3.0 min on 16 vCPUs (AMD EPYC).", "PBEsol+U single point, 2 runs (16 atoms, spin-polarised): 10 s (64 k-points) and 24 s (288 k-points) on 4 vCPUs (AMD EPYC).", "PBEsol+U relaxation (16 atoms, 64 k-points, spin-polarised, 8 steps): 22 s on 4 vCPUs (AMD EPYC).", "PBEsol+U single point with band energies (16 atoms, 288 k-points, bands at 98 k-points, spin-polarised): 17 s on 16 vCPUs (AMD EPYC).", "PBEsol+U single point with band energies (16 atoms, 288 k-points, bands at 4 k-points, spin-polarised): 25 s on 4 vCPUs (AMD EPYC).", "PBEsol+U DFPT Γ-point phonons, permittivity and Born charges with their ground state (16 atoms, 112 k-points, further k-points of its own for the field's response, spin-polarised): 52 s on 16 vCPUs (AMD EPYC).", "Together these used 3.3 vCPU-hours."]}}